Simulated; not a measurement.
{"formula": "Cs5NpSe6", "space_group": "C2/m", "property": "orbital make-up of the electronic states", "method": {"name": "r²SCAN+rVV10, with Löwdin's projections of the states", "program": "our DFT code", "known_error": "In our tests on 61 crystals, our DFT code and VASP agreed within 0.05 eV on a centre and 1 point on a share nine times in ten, but another choice of orbitals often changes a share by 10 to 60% of itself, and typically moves a centre by 0.1 eV, or by 0.3 for an early metal's d and 0.7 for a metal's p."}, "notes": ["Our DFT code projects the states on free atoms' orbitals, made orthogonal by Löwdin's method, and our own script averages over energy, so counts and shares are approximate.", "A shell's centre is the mean energy of the middle 80% of its filled states, over all its element's atoms, and its marks are the means around their 10% and 90% points. Its count includes its share of the bonds, so a formally empty shell has one too.", "Energies are from the Fermi level, and states are counted down to −12 eV, or −17 for Cs 5p, Np 6d and Se 4p. A shell may have gaps between its marks, so its centre is a mean and needn't be a level. Weight in a distant band can pull a mark far out, and the centre too.", "In reality the 5f states of Np are much changed by spin–orbit coupling and by correlation, which are left out, so their figures are only a rough guide.", "Densities of states are of both spins, and are converged to about 5%, except beside narrow peaks and in dips. Those at the Fermi level are averaged over about 0.1 eV, so beside a steep edge they take in its tail.", "The empty d shell of Cs isn't projected on, though those of Ca, Sr and Ba are. So the other atoms' figures take in part of that weight, and can read up to about a fifth higher than they would beside one of those three.", "The rest of the states lies in shells that aren't named, such as most elements' outer s, or in no orbital, as between the atoms. Most metals' empty p shells aren't projected on, so their neighbours' counts and shares take in part of that weight.", "The d shell of Np is wide enough to take in part of the neighbours' states, so its weight in the filled states and at the Fermi level can be too high.", "These states are calculated without spin–orbit coupling, which would split Cs 5p and Se 4p.", "The remaining notes are on the crystal's structure and ground state.", "A partly filled 5f shell has several states in r²SCAN, and a calculation can end in one that is up to 0.1 eV per atom above the lowest, with another gap and another ranking of the magnetic orders.", "The ground state's moments on neptunium are the spins alone, without the orbital moments that spin–orbit coupling brings. The real moments on neptunium, and their order, may be quite different, or they may vanish.", "r²SCAN+rVV10 can give a metal moments that are too large, or that the real one lacks, and can choose the wrong order."], "caution": "The crystal's structure or ground state is in some doubt; see the notes after the results.", "values": {"filled_shells": {"Cs 5p": {"electrons_per_atom": 6.0, "centre_eV": -8.18, "lower_mark_eV": -8.5, "upper_mark_eV": -7.9}, "Np 6d": {"electrons_per_atom": 2.7, "centre_eV": null, "lower_mark_eV": null, "upper_mark_eV": -1.7}, "Np 5f": {"electrons_per_atom": 3.9, "centre_eV": -1.0, "lower_mark_eV": -1.3, "upper_mark_eV": -0.7}, "Se 4p": {"electrons_per_atom": 4.7, "centre_eV": -1.27, "lower_mark_eV": -2.2, "upper_mark_eV": -0.3}}, "states_at_the_fermi_level_per_eV_per_atom": 0.79, "mean_states_per_eV_per_atom_in_ranges_from_the_fermi_level": {"−1.5 to 0 eV": 1.31, "−0.3 to 0 eV": 0.61, "0 to 0.3 eV": 0.26, "0 to 1.5 eV": 0.39}, "shares_at_the_fermi_level_percent": {"Se 4p": 96, "the rest": 4}, "states_at_the_fermi_level_per_eV_per_atom_of_its_element": {"Np 6d": 0.008, "Np 5f": 0.038, "Se 4p": 1.5}}, "structure": {"cell": {"a": 8.661, "b": 14.542, "c": 8.166, "beta": 110.18}, "sites": [["Cs", "2a", 0, 0, 0], ["Cs", "4g", 0, 0.3126, 0], ["Cs", "4h", 0, 0.1613, 0.5], ["Np", "2d", 0, 0.5, 0.5], ["Se", "4i", 0.3221, 0, 0.7133], ["Se", "8j", 0.1964, 0.3681, 0.6992]], "relaxed_in": "r²SCAN+rVV10", "starting_structure": "a calculated one from the Alexandria database"}, "ground_state": {"method": "r²SCAN+rVV10", "program": "our DFT code", "energy_above_hull_meV_per_atom": 117, "magnetic_order": "antiferromagnetic", "kind_of_order_is_decided_in_this_method": false}, "notes_on_the_results": {"notes": ["Part of Np 6d lies far down, among the s bands, which pull its lower mark down to −11.7 eV, and can pull its centre too, which comes out at −3.53 eV, so neither is given as a value.", "Within 1.5 eV of the Fermi level the density of states, per eV and atom and averaged over about 0.1 eV, is highest (2.26) at −0.85 eV. It stays above half of that from −1.43 to −0.68 eV. Unaveraged, it is under 0.002, as in a gap or a very light band, from about +0.17 to +0.87 eV.", "The remaining notes are on the crystal's structure and ground state.", "The magnetic order is undecided, since a last start reached a state below the one that is given, and no other orders were tried there.", "The magnetic order is in doubt, since the runs that ranked the orders may have filled the orbitals differently.", "Relaxed from the opposed order's symmetrised structure and larger moments, the crystal reaches a state with parallel spins that lies 8.9 meV per Np below the state that is given.", "The ground state's Fermi level lies about 0.2 eV below a gap of about 0.7 eV, with 2 holes between them for every 24 atoms. r²SCAN puts the filled 5f levels of neptunium too high and the empty ones too low, which can close a gap."]}, "run_times": {"this_property": ["Our DFT code, r²SCAN+rVV10 single point with density of states (24 atoms, 75 k-points, 360-point k-mesh for the density of states, spin-polarised): 6.2 min on 16 vCPUs (Intel Xeon)."]}}